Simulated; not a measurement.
{"material": "amorphous SiO₂/largely crystalline HfO₂ with an oxide layer of 75% Ti and 25% Tb", "family": "dipole layers between amorphous silica and largely crystalline hafnia", "design": {"dopant": "Tb", "codopant": "Ti", "share": 75}, "added_cations_1e14_per_cm2": {"Tb": 1.81, "Ti": 5.44}, "method": "Learned potentials made this structure. NEP89 quenched the two films, and PET-MAD relaxed them, and then, with every mass set to 25 u, melted the middle of the stack at 5000 K, held it at 3200 K for 4.5 ps, cooled it to 1400 K in 9 ps and then to 100 K, and relaxed it. r²SCAN in our DFT code at 500 eV (PAW, Γ point, dipole correction) then relaxed it for up to 12 steps, towards 0.12 eV/Å. Atoms tagged 0 stayed where the potentials put them, and those tagged 2 moved as one body. The undoped stacks' and crystalline oxides' values were calculated beforehand in our DFT code, with the same PAW files. A threshold shift is the vacuum step of a blank, which is the same stack with a layer of HfO₂, less this stack's. The learned potential is poor for open 4f shells, so it melted Y in place of Tb, and only the DFT relaxation tells the two apart. There Tb is trivalent, with its 4f electrons held in the core, so their levels are left out of the gap.", "check_against_measurements": "This method missed its check: for six elements, differences between mean shifts were 0.32 V off, where 0.25 was allowed and predicting no change gives 0.44. That supports a large change's direction, and not its size. The other quantities are unchecked. No measured shift was compared for Tb. Measured with Ti alone, in other stacks: about +0.25 V for 1 nm of its oxide (Maeng et al., Applied Physics Letters 96, 082905, 2010).", "limits": "There is no silicon channel, gate metal or fixed charge, and the layer was put at the interface by hand. The potentials have no explicit long-range electrostatics. PET-MAD's energies favour large dipoles more than r²SCAN's do, so it probably exaggerates differences between layers. The slab's free faces can set its gap. The melt's height is fixed by an assumed volume for each oxide, which the added thickness mostly repeats.", "note": "This is one small glass. Its step scatters from glass to glass by 0.6 to 1.2 V, depending on the layer, so only the mean of many is a prediction. A state's shares are as our DFT code divides it among the atoms, and another division would give other shares.", "caution": "Some of these results are doubtful; see the notes after them.", "zero_of_the_shifts": "The blank only adds HfO₂ to HfO₂, which should shift nothing, yet its vacuum step lies 0.26 ± 0.05 V from that of the stack with no layer, for an unknown cause. So the zero of these shifts is unsure by about that much, and those from the blank were mostly more negative than the measured ones. This layer's mean shift is negative from the blank and positive from the stack with no layer, so the calculation doesn't show which way it moves a threshold.", "threshold_shift_of_all_cells_V": {"mean": -0.127, "standard_error": 0.06, "cells": 128, "mean_from_the_stack_with_no_layer": 0.138}, "r2SCAN": {"vacuum_step_hafnia_less_silica_eV": -1.268, "slab_gap_eV": 3.062, "highest_filled_state_shares": {"O": 0.95, "Si": 0.03, "Hf": 0.0, "Ti": 0.01, "Tb": 0.01}, "lowest_empty_state_shares": {"O": 0.23, "Si": 0.01, "Hf": 0.01, "Ti": 0.75, "Tb": 0.0}, "threshold_shift_V": -0.009, "largest_force_left_eV_per_angstrom": 0.095, "dopants": {"Tb": {"effective_coordination_number": 5.34, "oxygen_bond_angstrom": 2.275, "share_of_its_oxygens_on_Si": 0.64, "share_of_its_oxygens_on_Hf": 0.36}, "Ti": {"effective_coordination_number": 4.69, "oxygen_bond_angstrom": 1.907, "share_of_its_oxygens_on_Si": 0.23, "share_of_its_oxygens_on_Hf": 0.59}}, "Si_O_Si_bridges": 42, "oxygens_on_one_Si": 12, "O_O_bonds": 0}, "structure_from_the_learned_potentials": {"cell_angstrom": [10.5, 10.5, 29.0], "elements": "O O O O O O Si O Si Si Si O O O O O Si Si Si O O O O O O Si Si Si O O O Si O O O O Si O O O O Si O O O O Si Si O O Si Si O O Si O O O O O Si Si Si Si O O O Si O O O Si O O Hf O O Hf Hf Hf O O O Hf O O O O Hf O O O Hf O O Hf O O O O Hf O Hf O O Hf O O O O O O Hf Hf Hf O Hf Hf O O O Hf Hf O Hf O O O Hf O Hf O O O O O O O O Hf Hf O O Hf Ti O O Ti O O O O O Ti Ti O O Ti O Tb Tb O O O O Ti O", "tags": "01000110010010111010110110011101111010000110111101110000110000011010101022221112112112212212212122211122122221112211111112221112121121212122221111111111111111111111111", "positions_angstrom": [[2.609, 7.785, 8.254], [7.366, 2.312, 10.726], [5.663, 5.964, 8.471], [4.306, 8.141, 6.306], [8.296, 1.01, 6.143], [9.462, 6.113, 11.716], [8.434, 9.765, 10.949], [8.242, 5.737, 7.466], [5.286, 4.387, 8.405], [8.328, 3.598, 10.871], [10.488, 8.053, 6.42], [6.395, 3.799, 7.396], [0.796, 2.229, 12.37], [2.153, 3.563, 5.686], [5.232, 3.59, 9.813], [1.252, 9.725, 9.475], [1.486, 3.636, 12.167], [8.825, 5.439, 5.98], [1.273, 8.144, 9.087], [3.838, 4.085, 7.743], [5.377, 2.741, 12.354], [3.036, 3.744, 12.632], [0.274, 1.742, 5.976], [5.208, 0.947, 10.364], [7.657, 1.215, 14.338], [6.728, 1.001, 6.473], [0.624, 3.317, 6.22], [3.834, 0.275, 14.952], [7.748, 7.071, 9.72], [9.648, 0.416, 10.654], [6.477, 1.127, 8.101], [5.961, 0.078, 9.22], [8.842, 3.55, 12.423], [5.351, 10.282, 14.893], [0.282, 1.484, 16.77], [6.797, 8.0, 7.49], [0.574, 3.375, 9.385], [1.538, 8.068, 5.902], [9.853, 0.628, 8.17], [2.889, 5.972, 6.231], [6.051, 10.086, 6.049], [0.044, 7.4, 11.66], [1.129, 1.852, 9.537], [4.785, 4.361, 5.326], [3.661, 1.521, 13.935], [1.369, 4.166, 10.58], [4.202, 2.984, 13.451], [0.276, 0.502, 9.469], [9.567, 6.902, 5.682], [9.491, 3.508, 9.775], [6.959, 10.406, 15.038], [7.899, 6.394, 11.18], [9.976, 4.324, 5.65], [4.895, 9.647, 8.371], [7.15, 6.618, 8.283], [6.222, 2.207, 5.489], [10.182, 0.573, 14.685], [1.105, 7.267, 10.428], [7.487, 4.775, 5.217], [0.604, 3.731, 7.774], [3.409, 4.463, 6.209], [5.507, 8.925, 7.052], [6.265, 3.812, 5.775], [5.728, 2.421, 10.82], [3.207, 0.756, 16.388], [0.049, 7.833, 8.072], [7.272, 9.783, 9.804], [2.859, 7.511, 6.671], [7.39, 4.893, 10.802], [9.984, 9.557, 6.071], [7.905, 10.218, 12.345], [9.77, 0.587, 6.564], [8.827, 3.728, 21.769], [1.834, 8.979, 21.776], [7.077, 10.393, 22.254], [3.577, 1.333, 23.783], [10.475, 7.508, 19.565], [3.732, 0.952, 18.455], [1.892, 3.451, 19.722], [5.329, 2.48, 23.357], [8.551, 7.634, 17.554], [7.101, 2.402, 19.907], [3.583, 9.024, 23.734], [8.98, 1.806, 15.924], [5.335, 4.787, 17.796], [1.83, 6.257, 21.966], [7.08, 6.584, 23.778], [8.883, 10.233, 18.41], [7.079, 5.143, 22.253], [1.83, 3.729, 21.772], [7.011, 4.935, 19.971], [5.332, 3.726, 21.77], [3.578, 10.392, 22.258], [5.339, 10.055, 18.226], [8.829, 8.977, 21.772], [7.047, 6.169, 18.18], [0.081, 6.584, 23.781], [5.328, 1.006, 21.969], [7.08, 1.334, 23.779], [7.123, 7.586, 19.693], [8.782, 3.636, 19.623], [1.904, 1.817, 18.577], [8.828, 2.481, 23.354], [3.58, 3.775, 23.728], [3.518, 7.578, 19.913], [1.831, 7.728, 23.358], [1.83, 1.007, 21.968], [0.079, 1.335, 23.781], [3.581, 6.582, 23.779], [3.747, 2.43, 19.956], [5.387, 2.075, 18.071], [3.64, 4.958, 19.97], [0.079, 10.394, 22.257], [3.58, 5.143, 22.252], [8.822, 8.695, 19.643], [9.426, 8.479, 11.118], [5.381, 3.556, 19.541], [1.174, 10.385, 15.917], [0.296, 8.587, 15.655], [0.163, 10.032, 20.203], [7.034, 10.08, 20.16], [5.33, 7.729, 23.354], [1.829, 2.48, 23.356], [0.078, 9.025, 23.732], [5.291, 8.666, 19.657], [3.465, 10.106, 20.017], [0.15, 4.927, 20.101], [8.829, 1.004, 21.966], [1.763, 8.677, 19.596], [5.328, 8.978, 21.77], [7.029, 0.84, 18.535], [5.165, 7.214, 18.177], [5.33, 6.255, 21.964], [1.409, 9.864, 17.932], [7.077, 9.026, 23.729], [10.457, 2.469, 19.992], [7.079, 3.777, 23.73], [0.829, 7.559, 13.033], [0.076, 3.776, 23.728], [0.079, 5.144, 22.254], [8.83, 7.729, 23.357], [8.83, 6.256, 21.967], [8.947, 5.125, 18.227], [0.03, 0.961, 18.706], [0.346, 5.903, 18.419], [8.766, 6.37, 14.43], [0.782, 4.74, 13.241], [9.542, 4.759, 13.704], [1.92, 7.17, 18.156], [5.126, 6.69, 14.351], [7.399, 0.444, 16.524], [1.768, 4.733, 18.171], [6.789, 6.104, 16.052], [9.419, 7.372, 15.979], [4.987, 5.38, 15.781], [7.445, 8.827, 14.859], [3.418, 6.106, 16.298], [6.863, 7.139, 14.281], [8.7, 2.26, 17.974], [1.939, 7.28, 14.867], [9.354, 1.301, 12.809], [7.074, 7.011, 12.412], [4.717, 3.885, 14.712], [2.734, 9.54, 14.715], [9.281, 3.534, 14.99], [3.539, 6.235, 18.477], [0.171, 6.178, 16.365]]}, "structure_after_r2SCAN": {"cell_angstrom": [10.5, 10.5, 29.0], "elements": "O O O O O O Si O Si Si Si O O O O O Si Si Si O O O O O O Si Si Si O O O Si O O O O Si O O O O Si O O O O Si Si O O Si Si O O Si O O O O O Si Si Si Si O O O Si O O O Si O O Hf O O Hf Hf Hf O O O Hf O O O O Hf O O O Hf O O Hf O O O O Hf O Hf O O Hf O O O O O O Hf Hf Hf O Hf Hf O O O Hf Hf O Hf O O O Hf O Hf O O O O O O O O Hf Hf O O Hf Ti O O Ti O O O O O Ti Ti O O Ti O Tb Tb O O O O Ti O", "tags": "01000110010010111010110110011101111010000110111101110000110000011010101022221112112112212212212122211122122221112211111112221112121121212122221111111111111111111111111", "positions_angstrom": [[2.609, 7.785, 8.254], [7.361, 2.342, 10.757], [5.663, 5.964, 8.471], [4.306, 8.141, 6.306], [8.296, 1.01, 6.143], [9.415, 6.162, 11.687], [8.422, 9.784, 10.929], [8.242, 5.737, 7.466], [5.286, 4.387, 8.405], [8.294, 3.661, 10.832], [10.488, 8.053, 6.42], [6.395, 3.799, 7.396], [0.781, 2.32, 12.345], [2.153, 3.563, 5.686], [5.231, 3.578, 9.798], [1.259, 9.739, 9.462], [1.446, 3.734, 12.136], [8.825, 5.439, 5.98], [1.273, 8.154, 9.082], [3.838, 4.085, 7.743], [5.337, 2.809, 12.328], [3.005, 3.907, 12.547], [0.274, 1.742, 5.976], [5.214, 0.949, 10.372], [7.546, 1.41, 14.192], [6.728, 1.001, 6.473], [0.624, 3.317, 6.22], [3.738, 0.451, 14.848], [7.766, 7.114, 9.686], [9.636, 0.433, 10.631], [6.477, 1.127, 8.101], [5.956, 0.082, 9.218], [8.83, 3.672, 12.37], [5.255, 10.463, 14.761], [0.192, 1.74, 16.619], [6.797, 8.0, 7.49], [0.542, 3.391, 9.377], [1.538, 8.068, 5.902], [9.853, 0.628, 8.17], [2.889, 5.972, 6.231], [6.051, 10.086, 6.049], [0.016, 7.439, 11.636], [1.113, 1.876, 9.546], [4.785, 4.361, 5.326], [3.54, 1.701, 13.849], [1.303, 4.237, 10.544], [4.147, 3.134, 13.378], [0.28, 0.514, 9.464], [9.567, 6.902, 5.682], [9.448, 3.51, 9.734], [6.861, 10.601, 14.906], [7.854, 6.439, 11.14], [9.976, 4.324, 5.65], [4.895, 9.647, 8.371], [7.15, 6.618, 8.283], [6.222, 2.207, 5.489], [10.034, 0.724, 14.608], [1.101, 7.288, 10.431], [7.487, 4.775, 5.217], [0.604, 3.731, 7.774], [3.409, 4.463, 6.209], [5.507, 8.925, 7.052], [6.265, 3.812, 5.775], [5.72, 2.428, 10.821], [3.136, 0.961, 16.28], [0.049, 7.833, 8.072], [7.264, 9.787, 9.788], [2.859, 7.511, 6.671], [7.345, 4.944, 10.736], [9.984, 9.557, 6.071], [7.886, 10.224, 12.324], [9.77, 0.587, 6.564], [8.74, 4.013, 21.612], [1.747, 9.264, 21.619], [6.99, 10.678, 22.097], [3.49, 1.618, 23.626], [10.401, 7.776, 19.414], [3.643, 1.224, 18.324], [1.804, 3.724, 19.569], [5.242, 2.765, 23.2], [8.502, 7.865, 17.408], [7.016, 2.667, 19.776], [3.495, 9.309, 23.577], [8.866, 2.016, 15.804], [5.298, 5.035, 17.667], [1.743, 6.542, 21.809], [6.993, 6.868, 23.621], [8.803, 10.494, 18.245], [6.992, 5.428, 22.096], [1.742, 4.014, 21.615], [6.932, 5.21, 19.826], [5.245, 4.011, 21.613], [3.491, 10.677, 22.101], [5.251, 10.321, 18.094], [8.742, 9.262, 21.615], [6.975, 6.424, 18.053], [-0.007, 6.868, 23.624], [5.24, 1.29, 21.812], [6.992, 1.619, 23.622], [7.051, 7.858, 19.537], [8.696, 3.895, 19.474], [1.817, 2.096, 18.427], [8.741, 2.765, 23.197], [3.493, 4.06, 23.571], [3.434, 7.845, 19.751], [1.744, 8.013, 23.201], [1.742, 1.292, 21.811], [-0.009, 1.62, 23.624], [3.494, 6.866, 23.622], [3.657, 2.702, 19.818], [5.3, 2.344, 17.935], [3.564, 5.233, 19.816], [-0.008, 10.679, 22.1], [3.492, 5.428, 22.095], [8.747, 8.976, 19.494], [9.418, 8.508, 11.069], [5.298, 3.814, 19.406], [1.079, 10.619, 15.799], [0.204, 8.817, 15.564], [0.073, 10.302, 20.049], [6.958, 10.345, 20.006], [5.243, 8.014, 23.197], [1.742, 2.765, 23.199], [-0.009, 9.31, 23.575], [5.212, 8.927, 19.504], [3.37, 10.374, 19.869], [0.063, 5.205, 19.946], [8.742, 1.289, 21.809], [1.68, 8.945, 19.447], [5.24, 9.262, 21.612], [6.936, 1.106, 18.395], [5.096, 7.478, 18.023], [5.243, 6.54, 21.807], [1.308, 10.126, 17.797], [6.989, 9.311, 23.572], [10.371, 2.744, 19.844], [6.992, 4.062, 23.573], [0.754, 7.608, 13.031], [-0.011, 4.061, 23.57], [-0.008, 5.429, 22.097], [8.743, 8.014, 23.2], [8.743, 6.541, 21.81], [8.865, 5.381, 18.082], [-0.053, 1.237, 18.559], [0.257, 6.178, 18.269], [8.692, 6.568, 14.327], [0.728, 4.824, 13.204], [9.486, 4.94, 13.632], [1.843, 7.454, 17.968], [5.037, 6.86, 14.258], [7.272, 0.669, 16.389], [1.679, 5.007, 18.03], [6.723, 6.294, 15.919], [9.351, 7.589, 15.836], [4.937, 5.554, 15.677], [7.342, 9.01, 14.777], [3.375, 6.281, 16.23], [6.778, 7.317, 14.189], [8.598, 2.512, 17.836], [1.878, 7.461, 14.897], [9.286, 1.411, 12.709], [7.002, 7.083, 12.331], [4.688, 4.035, 14.629], [2.638, 9.728, 14.621], [9.138, 3.768, 14.936], [3.464, 6.501, 18.327], [0.122, 6.388, 16.218]]}, "notes_on_the_results": {"known_limit": "Where our DFT code holds a lanthanide's 4f shell in the core, it uses pslibrary's PAW files with an added f projector. That projector was set by agreement with VASP, so a repeat in VASP isn't wholly independent. "}, "run_times": ["melt and quench of 2 cells with the learned potential PET-MAD, 64 runs (167 atoms): 2,082 to 5,155 s each on 4 vCPUs (AMD EPYC, Intel Xeon).", "r²SCAN relaxation in our DFT code, 128 runs (167 atoms): 120 to 1,335 s each on 16 vCPUs (AMD EPYC, Intel Xeon).", "HSE06 single point in our DFT code, 4 runs (167 atoms): 457 to 1,070 s each on 16 vCPUs (AMD EPYC, Intel Xeon)."]}